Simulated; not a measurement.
{"formula": "BaGdCuTeSe2", "space_group": "Cmcm", "property": "effective masses", "method": {"name": "r²SCAN+rVV10 without spin–orbit coupling or phonons, as the bare bands' conductivity masses, averaged over each edge's carriers at 300 K", "program": "The DFT code and BoltzTraP2 26.3.1", "known_error": "We have no test on magnets, whose masses depend strongly on the functional."}, "notes": ["A carrier's mass is the harmonic mean over directions.", "The distance to the next band is the least at one k-point, among the states within 0.1 eV of the edge.", "Spin–orbit coupling on its heavy atoms can change the masses markedly.", "The moments are held in their order, which a real crystal may have lost at 300 K. Another order, even of nearly the same energy, can halve or double a heavy mass.", "The remaining notes are on the crystal's structure and ground state.", "Without spin–orbit coupling, a narrow gap in r²SCAN+rVV10 of a compound of Sb, Te, Hg or Tl can be too wide as well as too narrow.", "r²SCAN+rVV10 can choose the wrong magnetic order, or give one to a crystal that really has none."], "values": {"electron_mass_mₑ": 0.66, "electron_masses_by_direction_mₑ": {"along a": 0.36, "along c": 0.95, "along b": 1.3}, "electron_density_of_states_mass_mₑ": 0.78, "effective_density_of_conduction_states_at_300_K_per_cm3": 1.7e+19, "distance_to_the_next_conduction_band_of_its_spin_eV": 0.33, "hole_mass_mₑ": 0.58, "hole_masses_by_direction_mₑ": {"along a": 0.27, "along c": 0.98, "along b": 2.7}, "hole_density_of_states_mass_mₑ": 0.8, "effective_density_of_valence_states_at_300_K_per_cm3": 1.8e+19, "distance_to_the_next_valence_band_of_its_spin_eV": 0.08}, "structure": {"cell": {"a": 4.234, "b": 14.369, "c": 11.212}, "sites": [["Ba", "4c", 0, 0.2319, 0.25], ["Gd", "4a", 0, 0, 0], ["Cu", "4c", 0, 0.5288, 0.25], ["Te", "4c", 0, 0.9192, 0.25], ["Se", "8f", 0, 0.3725, 0.5701]], "relaxed_in": "r²SCAN+rVV10", "starting_structure": "a calculated one from the Open Quantum Materials Database"}, "ground_state": {"method": "r²SCAN+rVV10", "program": "dft", "energy_above_hull_meV_per_atom": 31, "magnetic_order": "antiferromagnetic"}, "notes_on_the_results": {"notes": ["The magnetic cell is twice as large as the crystal's primitive cell. That folds the bands, so the next band can be the same one, brought from another wavevector."]}, "run_times": {"this_property": ["r²SCAN+rVV10 single point with band energies, 6 runs (24 atoms, 72 k-points, spin-polarised): from 1.9 min (bands at 32 k-points) to 9.6 min (bands at 320 k-points) on 16 vCPUs (Intel Xeon), summing to 36 min.", "BoltzTraP2, band interpolation and Boltzmann transport (24 atoms, 12 bands, 555 irreducible k-points): 20 s on 4 vCPUs (AMD EPYC).", "Together these used 9.7 vCPU-hours."]}}